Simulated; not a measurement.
{"subject": "A step of wet etching: the Si–O bond of Si(OH)₂F–OSiH₃, attacked in water by F⁻, with 4 further water molecules", "context": "The cluster is a free molecule that stands for one site of SiO₂, with no lattice to hold it. The etchant is met in ammonium fluoride and buffered HF. Clusters and etchants are crossed systematically, so this needn't be a workable etch, and one step's rate isn't a film's etch rate.", "cluster_smiles": "O[Si:1](O)(F)[O:2][SiH3]", "etchant_smiles": "[F-:3]", "numbered_atoms": "1 is the centre, 2 leaves it, and 3 or an atom like it attacks. Protons on N, O, S and halogens are free to move, so the names are of the starting forms.", "total_charge": -1, "method": {"search": "A learned potential (OrbMol-v2), with a correction for the solvent that we fitted to DFT, searched at random for the complexes, intermediates and saddles, with protons passing directly or by way of the other molecules. It kept only paths on which the named etchant breaks the named bond, though a water may bind the centre too, and which leave the cluster's other bonds whole. So an attack by another of the molecules, on another bond or on a capping group may be faster. Most of that search ran on a quicker network that we taught to copy the potential, which then refined the lowest. All structures are closed shells, so no path by way of radicals, or of the solid's own electrons and holes, was searched.", "structures_and_vibrations": "B3LYP-D4 in PySCF, in a C-PCM continuum of water with SMD's radii (but at least 2 Å for metals), then converged the lowest candidates, followed each saddle downhill to both its ends by relaxations in short steps, and gave the vibrations, by differences of its forces. Its basis is def2-SVP on H to F, and def2-TZVP on heavier atoms without the main groups' f functions, with diffuse functions on N, chalcogens and halogens. Every structure, vibration and energy here is from DFT or beyond. ", "energies": "Final energies are single points by PySCF, in the def2-TZVPD basis with density fitting, in SMD's continuum of water at 25 °C, with SMD18's radii for Br and I and at least 2 Å for each metal. Elements past Kr have def2's scalar-relativistic core potentials, and there is no other relativity, no spin–orbit coupling and no counterpoise correction. The second continuum is C-PCM, with 1.2 times the van der Waals radii (1.32 Å for H, and at least 2.4 Å for metals) and no surface tensions. The values in a vacuum are on the same structures. There most ions with two or more negative charges don't bind their last electrons, which only the basis holds in. CCSD(T) is a composite estimate of its basis limit in a vacuum, with ωB97M-V's solvation energy added: Hartree–Fock in quadruple zeta, MP2's correlation extrapolated from triple and quadruple zeta (both by PySCF), and Psi4's DLPNO-CCSD(T) less its local MP2 in triple zeta, with its normal cut-offs, but for a tight one on pairs and looser ones on triples. The bases are jun-cc-pV(n+d)Z for H, B to F and Al to Cl, cc-pwCVnZ for the d block, and aug-cc-pwCVnZ less its highest diffuse shell for the heavier p block, with core potentials from Cu on. The d block's outer cores and the heavier p block's d shells are correlated, and other cores are frozen. On 14 small reactions of ours, the local approximation was 0.014 eV (0.6% of their mean size) from canonical CCSD(T) on average, and at most 0.04 eV (3%), and bound every complex a little too weakly.", "charges_and_bond_orders": "Charges, Wiberg's bond orders (both in intrinsic atomic orbitals) and frontier levels are ωB97M-V's in SMD. Atoms are numbered by their lines in that point's own structure, and angles are in degrees.", "free_energies": "A free energy adds to each method's energy the zero-point and thermal terms of a rigid rotor and harmonic oscillator, with Grimme's free-rotor entropy for soft modes, at 1 mol/L. Each state is the lowest arrangement that was found for it, with no symmetry number or entropy of conformers, so values are for one bond. Changes of conformer and of hydrogen bonds, the moves of protons away from an intermediate's centre or within the reactants' and products' complexes, and a metal's uptake of water are all taken to be fast.", "barriers_and_rates": "The barrier is the largest rise in free energy along the path, from the separate reactants, their complex, or any intermediate that is reached before that rise's top. B3LYP-D4, with estimated thermal terms, judges which minima off the path are so reached. But where such a minimum seemed deep enough to raise the barrier, and its way in lay within about 30 kJ/mol of that top, ωB97M-V at 25 °C settles it for all methods. Every method's barrier is along the path that is lowest by ωB97M-V, which needn't be its own lowest. Rates are Eyring's, with no tunnelling or recrossing. The continuum is that of pure water at 25 °C at every temperature, which is a rough stand-in for a hot or concentrated bath, and its own entropy is counted in the energy. Bringing molecules together costs a gas's entropy here, so a barrier from the separate reactants probably grows too fast with temperature, by roughly 15 kJ/mol in 100 K, and these rates give no reliable activation energy."}, "known_errors": "These calculations missed their check against measurements, in every method. On 31 measured rates of molecules in water, ωB97M-V's barriers are 13 kJ/mol (17%) off on average, which is over a hundredfold in rate. It orders 49 of 53 clearly different pairs of molecules' rates rightly, but its differences are about as far off as the measured ones are large. Against 19 etch rates of Si, Ge and their compounds, each taken as one site's barrier, it's 27 kJ/mol (30%) off, and orders only 16 of 21 clear pairs rightly, so it doesn't predict selectivities. Its 22 activation energies are 30 kJ/mol (51%) too low on average. No molecule tested an oxidation, fluoride's attack on Si, or any bond of Si or Ge but Si–O, and nothing tested HfO₂, ZrO₂, a low-k film or any III–V compound but AlN. For Si–O bonds, ωB97M-V's barriers are 13 kJ/mol (19%) too high on average for four methylsiloxanes with H₃O⁺ and OH⁻, but 30 (30%) too low against six etch rates of silica. In our own tests, three new searches in place of the one, with an earlier and less thorough way of following them up, moved 102 barriers by 4 kJ/mol (6%) on average, 13 of them by over 10, and by at most 26. Converging and vibrating the structures again in a triple-zeta basis on every atom moved 21 smaller cases' barriers by 1.2 kJ/mol (1.4%) on average, and by at most 4. The forces leave out the grid's response. Adding it, on a finer grid, moved 34 structures' free energies by 0.3 kJ/mol on average (0.4% of a typical barrier), and by at most 3.", "separate_reactants": {"about": "The zero of every level is the cluster alone at 1 mol/L, and the etchant together with its waters at 1 mol/L, each in the continuum. The etchant's waters are arranged as in a further search, for forms with fewer hydrogen bonds, whose softer vibrations lower the free energy. ", "cluster": {"centre": "Si2", "centre's_charge": 2.03, "centre's_neighbours": [{"atoms": "Si2–O5", "group": "O(Si), which leaves", "length_ang": 1.601, "bond_order": 0.75, "charge": -1.02, "hydrogen_bonds_accepted": 0}, {"atoms": "Si2–O1", "group": "OH", "length_ang": 1.622, "bond_order": 0.77, "charge": -0.91, "hydrogen_bonds_accepted": 0, "angle_from_the_leaving_atom": 113}, {"atoms": "Si2–O3", "group": "OH", "length_ang": 1.62, "bond_order": 0.77, "charge": -0.91, "hydrogen_bonds_accepted": 0, "angle_from_the_leaving_atom": 109}, {"atoms": "Si2–F4", "group": "F", "length_ang": 1.611, "bond_order": 0.62, "charge": -0.59, "hydrogen_bonds_accepted": 0, "angle_from_the_leaving_atom": 107}], "highest_filled_eV": -11.373, "lowest_empty_eV": 0.613, "imaginary_modes_counted_as_real_per_cm": ["38i"]}, "etchant_with_its_waters": {"molecules": "F⁻ + 4 H₂O", "highest_filled_eV": -11.175, "imaginary_modes_counted_as_real_per_cm": ["52i", "10i"]}}, "mechanism": "associative: the centre takes a new group, and the bond breaks afterwards", "lowest_path_found": [{"point": "the reactants' complex", "molecules": "Si₂H₅O₃F + F⁻ + 4 H₂O", "free_energy_at_25_C_kJ_per_mol": {"ωB97M-V": 17.8, "PBE0-D3(BJ)": 7.7, "r²SCAN-D4": 5.4, "LC-ωPBE-D3(BJ)": 19.7, "CCSD(T)": 23.6, "ωB97M-V in C-PCM": 8.6}, "energy_without_thermal_terms_by_ωB97M-V_kJ_per_mol": -64.8, "centre": "Si2", "centre's_charge": 1.99, "centre's_neighbours": [{"atoms": "Si2–O5", "group": "O(Si), which leaves", "length_ang": 1.623, "bond_order": 0.71, "charge": -1.03, "hydrogen_bonds_accepted": 0}, {"atoms": "Si2–O1", "group": "OH", "length_ang": 1.617, "bond_order": 0.79, "charge": -0.95, "hydrogen_bonds_accepted": 0, "angle_from_the_leaving_atom": 112}, {"atoms": "Si2–O3", "group": "OH", "length_ang": 1.609, "bond_order": 0.81, "charge": -0.96, "hydrogen_bonds_accepted": 0, "angle_from_the_leaving_atom": 111}, {"atoms": "Si2–F4", "group": "F", "length_ang": 1.614, "bond_order": 0.61, "charge": -0.6, "hydrogen_bonds_accepted": 0, "angle_from_the_leaving_atom": 107}]}, {"point": "saddle 1", "what": "Between the two ends of its descents, Si2–F7 forms.", "unstable_mode_per_cm": "157i", "that_mode_mostly_changes": ["Si2–F7"], "free_energy_at_25_C_kJ_per_mol": {"ωB97M-V": 32.2, "PBE0-D3(BJ)": 35.8, "r²SCAN-D4": 25.4, "LC-ωPBE-D3(BJ)": 42.3, "CCSD(T)": 40.4, "ωB97M-V in C-PCM": 27.9}, "energy_without_thermal_terms_by_ωB97M-V_kJ_per_mol": -56.4, "centre": "Si2", "centre's_charge": 1.96, "centre's_neighbours": [{"atoms": "Si2–O5", "group": "O(Si), which leaves", "length_ang": 1.632, "bond_order": 0.71, "charge": -1.02, "hydrogen_bonds_accepted": 0}, {"atoms": "Si2–O1", "group": "OH", "length_ang": 1.645, "bond_order": 0.74, "charge": -0.92, "hydrogen_bonds_accepted": 0, "angle_from_the_leaving_atom": 116}, {"atoms": "Si2–O3", "group": "OH", "length_ang": 1.621, "bond_order": 0.79, "charge": -0.94, "hydrogen_bonds_accepted": 0, "angle_from_the_leaving_atom": 117}, {"atoms": "Si2–F4", "group": "F", "length_ang": 1.64, "bond_order": 0.56, "charge": -0.62, "hydrogen_bonds_accepted": 0, "angle_from_the_leaving_atom": 100}, {"atoms": "Si2–F7", "group": "F", "length_ang": 2.328, "bond_order": 0.16, "charge": -0.66, "hydrogen_bonds_accepted": 2, "angle_from_the_leaving_atom": 81}], "other_imaginary_modes_counted_as_real_per_cm": ["11i"]}, {"point": "intermediate 1", "what": "an adduct", "molecules": "Si₂H₅O₃F₂⁻ + 4 H₂O", "free_energy_at_25_C_kJ_per_mol": {"ωB97M-V": 13.7, "PBE0-D3(BJ)": 17.1, "r²SCAN-D4": 8.2, "LC-ωPBE-D3(BJ)": 24.3, "CCSD(T)": 18.6, "ωB97M-V in C-PCM": 5.3}, "energy_without_thermal_terms_by_ωB97M-V_kJ_per_mol": -84.2, "centre": "Si2", "centre's_charge": 1.95, "centre's_neighbours": [{"atoms": "Si2–O5", "group": "O(Si), which leaves", "length_ang": 1.665, "bond_order": 0.67, "charge": -1.03, "hydrogen_bonds_accepted": 0}, {"atoms": "Si2–O1", "group": "OH", "length_ang": 1.681, "bond_order": 0.68, "charge": -0.89, "hydrogen_bonds_accepted": 1, "angle_from_the_leaving_atom": 119}, {"atoms": "Si2–O3", "group": "OH", "length_ang": 1.681, "bond_order": 0.68, "charge": -0.88, "hydrogen_bonds_accepted": 1, "angle_from_the_leaving_atom": 119}, {"atoms": "Si2–F4", "group": "F", "length_ang": 1.709, "bond_order": 0.48, "charge": -0.63, "hydrogen_bonds_accepted": 1, "angle_from_the_leaving_atom": 91}, {"atoms": "Si2–F7", "group": "F", "length_ang": 1.743, "bond_order": 0.47, "charge": -0.65, "hydrogen_bonds_accepted": 0, "angle_from_the_leaving_atom": 91}]}, {"point": "saddle 2", "what": "Between the two ends of its descents, Si2–O5 breaks.", "unstable_mode_per_cm": "105i", "that_mode_mostly_changes": ["Si2–O5"], "free_energy_at_25_C_kJ_per_mol": {"ωB97M-V": 75.8, "PBE0-D3(BJ)": 72.5, "r²SCAN-D4": 60.0, "LC-ωPBE-D3(BJ)": 87.8, "CCSD(T)": 80.5, "ωB97M-V in C-PCM": 63.5}, "energy_without_thermal_terms_by_ωB97M-V_kJ_per_mol": -14.2, "centre": "Si2", "centre's_charge": 2.01, "centre's_neighbours": [{"atoms": "Si2–O5", "group": "O(Si), which leaves", "length_ang": 2.614, "bond_order": 0.13, "charge": -1.04, "hydrogen_bonds_accepted": 2}, {"atoms": "Si2–O1", "group": "OH", "length_ang": 1.615, "bond_order": 0.79, "charge": -0.91, "hydrogen_bonds_accepted": 1, "angle_from_the_leaving_atom": 82}, {"atoms": "Si2–O3", "group": "OH", "length_ang": 1.615, "bond_order": 0.8, "charge": -0.93, "hydrogen_bonds_accepted": 0, "angle_from_the_leaving_atom": 82}, {"atoms": "Si2–F4", "group": "F", "length_ang": 1.626, "bond_order": 0.59, "charge": -0.61, "hydrogen_bonds_accepted": 0, "angle_from_the_leaving_atom": 175}, {"atoms": "Si2–F7", "group": "F", "length_ang": 1.609, "bond_order": 0.62, "charge": -0.57, "hydrogen_bonds_accepted": 0, "angle_from_the_leaving_atom": 77}]}, {"point": "the products' complex", "molecules": "SiHO₂F₂⁻ + SiH₄O + 4 H₂O", "free_energy_at_25_C_kJ_per_mol": {"ωB97M-V": 40.2, "PBE0-D3(BJ)": 31.5, "r²SCAN-D4": 25.3, "LC-ωPBE-D3(BJ)": 48.0, "CCSD(T)": 42.8, "ωB97M-V in C-PCM": 31.4}, "energy_without_thermal_terms_by_ωB97M-V_kJ_per_mol": -46.3, "centre": "Si2", "centre's_charge": 1.98, "centre's_neighbours": [{"atoms": "Si2–O5", "group": "OH(Si), which leaves", "length_ang": 3.573, "bond_order": 0, "charge": -0.9, "hydrogen_bonds_accepted": 2}, {"atoms": "Si2–O1", "group": "OH", "length_ang": 1.626, "bond_order": 0.77, "charge": -0.95, "hydrogen_bonds_accepted": 0}, {"atoms": "Si2–O3", "group": "O", "length_ang": 1.57, "bond_order": 0.99, "charge": -1.08, "hydrogen_bonds_accepted": 2}, {"atoms": "Si2–F4", "group": "F", "length_ang": 1.624, "bond_order": 0.6, "charge": -0.6, "hydrogen_bonds_accepted": 0}, {"atoms": "Si2–F7", "group": "F", "length_ang": 1.62, "bond_order": 0.6, "charge": -0.6, "hydrogen_bonds_accepted": 0}]}], "barrier": {"at_25_C_kJ_per_mol": {"ωB97M-V": 75.8, "PBE0-D3(BJ)": 72.5, "r²SCAN-D4": 60.0, "LC-ωPBE-D3(BJ)": 87.8, "CCSD(T)": 80.5, "ωB97M-V in C-PCM": 63.5}, "range_over_the_methods_kJ_per_mol": 27.8, "that_range_as_percent_of_ωB97M-V's_barrier": 37, "by_ωB97M-V_it_runs": "from the separate reactants to saddle 2", "its_parts_by_ωB97M-V_kJ_per_mol": {"energy_in_a_vacuum": -89.5, "the_continuum": 75.3, "zero_point_energy": 17.4, "thermal_enthalpy": -11.2, "minus_T_times_entropy": 83.9}, "the_same_rise_by_the_structures'_B3LYP-D4_kJ_per_mol": 79.1}, "rates": [{"celsius": 25, "barrier_by_ωB97M-V_kJ_per_mol": 75.8, "log10_of_the_rate_per_second_with_1_mol_per_L_of_etchant": {"ωB97M-V": -0.5, "PBE0-D3(BJ)": 0.1, "r²SCAN-D4": 2.3, "LC-ωPBE-D3(BJ)": -2.6, "CCSD(T)": -1.3, "ωB97M-V in C-PCM": 1.7}, "log10_of_the_dilute_rate_constant_from_the_separate_reactants_by_ωB97M-V_L_per_mol_s": -0.5}, {"celsius": 80, "barrier_by_ωB97M-V_kJ_per_mol": 89.9, "log10_of_the_rate_per_second_with_1_mol_per_L_of_etchant": {"ωB97M-V": -0.4, "PBE0-D3(BJ)": 0.1, "r²SCAN-D4": 1.9, "LC-ωPBE-D3(BJ)": -2.2, "CCSD(T)": -1.1, "ωB97M-V in C-PCM": 1.4}}], "net_reaction": {"about": "That bond's reaction with the neutral reagent, between separate molecules in the continuum with no explicit water, each at 1 mol/L but for water, which is pure. Against eight measured equilibria, ωB97M-V's net reactions are 28 kJ/mol (109%) too favourable for the four in which HF replaces a borate's OH, and 6 (47%) off on average for the rest. Against the NBS tables (Wagman et al., J. Phys. Chem. Ref. Data 11, Suppl. 2, 1982), ωB97M-V in SMD hydrates a lone HF 14 kJ/mol (43%) too weakly, and a water 4 kJ/mol (16%) too strongly, which by itself makes the side with HF too high.", "smiles": "F + O[Si](O)(F)O[SiH3] >> O[SiH3] + O[Si](O)(F)F", "free_energy_at_25_C_kJ_per_mol": {"ωB97M-V": -25.3, "PBE0-D3(BJ)": -23.9, "r²SCAN-D4": -28.9, "LC-ωPBE-D3(BJ)": -22.0, "CCSD(T)": -24.2, "ωB97M-V in C-PCM": -21.9}, "energy_without_thermal_terms_by_ωB97M-V_kJ_per_mol": -19.7}, "starts_in_the_search": 9325, "series": ["Si–OSiH₃, with OH or F on the centre, in which what changes is the number of F groups on the centre", "Si(OH)₂F–OSiH₃ with each etchant"], "structures_ang": {"the separate cluster": ["O -0.941 -0.602 2.108", "Si -0.196 0.343 1.020", "O 1.367 0.497 1.417", "F -0.907 1.789 1.046", "O -0.298 -0.211 -0.478", "Si 0.208 -0.415 -2.037", "H -1.900 -0.738 2.070", "H 1.624 0.772 2.311", "H -0.472 0.583 -2.893", "H -0.159 -1.785 -2.459", "H 1.676 -0.231 -2.105"], "the reactants' complex": ["O 2.015 1.093 -0.597", "Si 1.121 0.505 -1.809", "O -0.228 1.313 -2.152", "F 2.061 0.653 -3.112", "O 0.816 -1.079 -1.627", "Si 1.268 -2.533 -1.002", "F -2.213 1.078 -0.671", "O 0.891 1.489 1.728", "O -2.066 -1.185 0.588", "O -1.491 2.752 1.179", "O -0.067 -0.993 2.423", "H 1.586 1.255 0.304", "H -1.053 1.211 -1.559", "H 0.052 -3.364 -0.853", "H 1.911 -2.343 0.321", "H 2.220 -3.195 -1.926", "H 0.580 0.596 2.019", "H 0.059 1.997 1.559", "H -1.970 -1.883 -0.077", "H -2.126 -0.332 0.071", "H -1.382 3.618 0.761", "H -1.812 2.148 0.453", "H -0.769 -1.125 1.733", "H 0.596 -1.677 2.247"], "saddle 1": ["O -0.509 -2.284 -1.322", "Si -1.558 -1.069 -0.960", "O -1.287 0.434 -1.504", "F -2.726 -1.496 -2.029", "O -2.394 -1.223 0.433", "Si -2.149 -1.299 2.062", "F 0.174 -0.636 0.534", "O 2.561 -0.542 -0.533", "O 2.566 1.830 -1.870", "O 0.193 2.474 -0.577", "O 0.719 1.468 1.956", "H 0.276 -2.274 -0.753", "H -0.696 1.097 -1.058", "H -1.167 -2.345 2.427", "H -1.744 0.011 2.621", "H -3.463 -1.665 2.648", "H 2.626 -1.328 -1.096", "H 1.654 -0.592 -0.124", "H 2.391 1.666 -2.809", "H 2.603 0.930 -1.454", "H 0.398 2.277 0.365", "H 1.046 2.334 -1.052", "H 0.009 1.613 2.598", "H 0.478 0.619 1.494"], "intermediate 1": ["O 0.850 0.424 1.231", "Si -0.458 1.056 0.386", "O -1.471 0.071 -0.525", "F 0.549 1.231 -0.984", "O -0.731 2.698 0.416", "Si -1.595 3.700 1.393", "F -1.478 0.827 1.780", "O 2.410 -1.721 0.336", "O -0.446 -1.950 -2.124", "O 0.447 -3.652 -0.166", "O 2.088 -0.687 -2.241", "H 0.633 0.200 2.148", "H 0.038 -3.091 -0.874", "H -1.407 5.077 0.875", "H -3.044 3.378 1.368", "H -1.111 3.652 2.795", "H -2.230 -0.262 -0.023", "H 0.446 -1.588 -2.328", "H 1.885 -0.960 0.673", "H -0.861 -1.231 -1.592", "H 1.608 0.103 -1.923", "H -0.224 -3.705 0.531", "H 1.751 -2.447 0.246", "H 2.352 -1.122 -1.396"], "saddle 2": ["O -0.066 -0.981 1.819", "Si 1.109 -1.589 0.892", "O 2.140 -0.623 0.111", "F 2.092 -2.214 2.026", "O -0.488 -0.805 -1.023", "Si -0.924 -1.871 -2.153", "F 0.744 -2.957 0.128", "O 0.892 1.296 -1.326", "O -0.396 2.729 0.591", "O -2.028 0.397 0.672", "O 0.703 1.629 2.930", "H -0.847 -0.489 1.430", "H 1.800 0.098 -0.476", "H 0.240 -2.513 -2.837", "H -1.734 -1.232 -3.238", "H -1.767 -2.981 -1.612", "H 0.253 0.496 -1.360", "H 1.123 1.516 -2.240", "H 0.104 2.363 -0.180", "H -0.574 3.659 0.384", "H -1.574 -0.028 -0.121", "H -1.649 1.301 0.696", "H 0.499 0.695 2.739", "H 0.348 2.102 2.146"], "the products' complex": ["O -0.694 -1.631 2.036", "Si 0.874 -1.753 1.624", "O 1.324 -1.083 0.277", "F 1.750 -1.213 2.880", "O -0.439 -0.420 -1.420", "Si -1.072 -1.593 -2.397", "F 1.190 -3.341 1.689", "O 0.511 2.081 -2.051", "O -0.104 2.319 1.921", "O -1.862 0.476 0.864", "O 1.965 1.556 0.316", "H -1.196 -0.861 1.641", "H 0.296 -0.705 -0.746", "H -1.542 -2.750 -1.590", "H -0.068 -2.080 -3.378", "H -2.216 -0.992 -3.122", "H -0.185 2.732 -1.879", "H 0.081 1.205 -1.906", "H 0.102 2.070 2.835", "H 0.704 2.070 1.398", "H -1.288 1.191 1.237", "H -1.490 0.299 -0.026", "H 1.556 1.848 -0.529", "H 1.802 0.576 0.324"]}, "run_times": ["search by a learned potential (OrbMol-v2) plus a model of solvation (24 atoms): 670 s on 32 vCPUs (Intel Xeon).", "convergence of saddles, with the descents to their ends, by B3LYP-D4 in C-PCM water, in PySCF, 2 runs (24 atoms): 553 to 614 s each on 8 vCPUs (AMD EPYC).", "relaxation of the lowest candidates by B3LYP-D4 in C-PCM water, in PySCF, 3 runs (24 atoms): 291 to 420 s each on 8 vCPUs (AMD EPYC, Intel Xeon).", "vibrations by B3LYP-D4 in C-PCM water, in PySCF, 5 runs (24 atoms): 562 to 761 s each on 16 vCPUs (AMD EPYC).", "search by a learned potential (OrbMol-v2) plus a model of solvation, 2 runs (11 to 13 atoms): 97 to 417 s each on 16 vCPUs (AMD EPYC).", "relaxation of the lowest candidates by B3LYP-D4 in C-PCM water, in PySCF, 5 runs (2 to 13 atoms): 12 to 236 s each on 4 vCPUs (AMD EPYC).", "vibrations by B3LYP-D4 in C-PCM water, in PySCF, 5 runs (2 to 13 atoms): 7 to 245 s each on 4 vCPUs (AMD EPYC).", "search by a learned potential (OrbMol-v2) plus a model of solvation, 3 runs (2 to 7 atoms): 11 to 118 s each on 4 vCPUs (AMD EPYC).", "def2-TZVPD single points in PySCF, in four functionals in SMD water, and in ωB97M-V also in C-PCM and a vacuum, 10 runs (2 to 24 atoms): 11 to 1,049 s each on 4 vCPUs (AMD EPYC, Intel Xeon)."]}